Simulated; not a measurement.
{"formula": "C12H12Cl2N2O4S", "space_group": "P-1", "property": "refractive index and optical absorption", "method": {"name": "r²SCAN+rVV10 by independent particles, moved to HSE06's gap, without excitons, local fields, phonons or spin–orbit coupling", "program": "dft", "known_error": "In our tests on three crystals of molecules or rare-gas atoms the refractive index was 6 to 9% too high, partly because their relaxed cells are denser than the measured ones."}, "notes": ["Local fields, which are strong in a molecule or a molecular ion, would lower the index most along its bonds, and can halve the birefringence, though they hardly changed a carbonate's.", "The onsets rest on HSE06's gap, which is too narrow in such crystals, and leave out excitons, which lower a real edge and so take back much of that error, or reverse it. In our two tests, that gap lay 0.3 and 0.4 eV above the measured edge of absorption.", "Coordinates of k are in the reciprocal axes of the conventional cell.", "The remaining notes are on the crystal's structure and ground state.", "In a crystal of molecules, the gap in r²SCAN+rVV10 was typically 35 to 45% narrower than by G₀W₀ in our tests."], "values": {"refractive_index_at_long_wavelengths": 1.79, "electronic_permittivity": 3.22, "refractive_index_at_589_nm": 1.84, "refractive_index_at_589_nm_by_polarisation": {"along b": 1.65, "at 34° from a": 1.88, "at 26° from c": 1.98}, "birefringence_at_long_wavelengths": 0.29, "birefringence_at_589_nm": 0.334, "abbe_number": 23, "onset_of_direct_absorption_at_1_per_μm_eV": 4.47, "onset_above_band_gap_eV": 0.09, "onset_of_direct_absorption_at_10_per_μm_eV": 4.51, "direct_absorption_at_589_nm_per_μm": 0, "efficiency_of_an_ideal_solar_cell_0.5_μm_thick_by_direct_absorption_percent": 0.0}, "structure": {"cell": {"a": 6.501, "b": 7.792, "c": 13.286, "alpha": 82.43, "beta": 81.41, "gamma": 88.58}, "sites": [["C", "2i", 0.0262, 0.3258, 0.2867], ["C", "2i", 0.0475, 0.2975, 0.3897], ["C", "2i", 0.0881, 0.1296, 0.6031], ["C", "2i", 0.1018, 0.1153, 0.7069], ["C", "2i", 0.1865, 0.2822, 0.2123], ["C", "2i", 0.2305, 0.2247, 0.42], ["C", "2i", 0.251, 0.2002, 0.53], ["C", "2i", 0.2768, 0.1749, 0.7395], ["C", "2i", 0.3671, 0.2076, 0.242], ["C", "2i", 0.3891, 0.1793, 0.3452], ["C", "2i", 0.4291, 0.2561, 0.563], ["C", "2i", 0.4401, 0.2456, 0.6672], ["H", "2i", 0.0265, 0.9348, 0.2356], ["H", "2i", 0.0518, 0.9131, 0.4212], ["H", "2i", 0.0764, 0.6632, 0.5538], ["H", "2i", 0.0396, 0.252, 0.0882], ["H", "2i", 0.1374, 0.4529, 0.0869], ["H", "2i", 0.1412, 0.2374, 0.8785], ["H", "2i", 0.2545, 0.0389, 0.8842], ["H", "2i", 0.3016, 0.2873, 0.0593], ["H", "2i", 0.4043, 0.2196, 0.871], ["H", "2i", 0.4453, 0.6837, 0.4923], ["H", "2i", 0.4922, 0.1758, 0.1836], ["H", "2i", 0.4686, 0.8786, 0.6323], ["O", "2i", 0.0871, 0.6687, 0.0834], ["O", "2i", 0.2108, 0.8396, 0.9225], ["O", "2i", 0.2441, 0.9504, 0.0817], ["O", "2i", 0.4576, 0.7062, 0.0308], ["N", "2i", 0.1652, 0.3192, 0.1046], ["N", "2i", 0.2744, 0.1697, 0.8486], ["S", "2i", 0.2535, 0.7946, 0.0308], ["Cl", "2i", 0.2021, 0.586, 0.7483], ["Cl", "2i", 0.3494, 0.6666, 0.2933]], "relaxed_in": "r²SCAN+rVV10", "starting_structure": "a measured one from the Crystallography Open Database"}, "ground_state": {"method": "r²SCAN+rVV10", "program": "dft", "energy_above_hull_meV_per_atom": 223, "magnetic_order": "none"}, "notes_on_the_results": {"notes": ["Every transition is moved up by 0.80 eV, which makes the least direct gap 4.47 eV, as in HSE06. The band gap in HSE06 is 4.38 eV, and without phonons nothing is absorbed between the two.", "The transition across r²SCAN+rVV10's least direct gap, at the zone-boundary point k = (0, 0.5, 0), is weak: its Kane energy 2|p|²/m is 0.68 eV, as a mean over polarisations. The first transition at that point whose mean Kane energy is 1 eV or more lies 0.32 eV higher. But absorption is strong just above that gap, so the transition across the least direct gap doesn't describe the edge.", "Some polarisation reaches 1 per μm at 4.47 eV, and at 4.57 eV all of them do, a spread of 0.11 eV. The first polarisation lies at 3° from c and the last nearly perpendicular to the ac plane, 90° apart.", "Up to 11 eV, the mean ε₂, smoothed by 0.1 eV, has peaks of 4.0 at 5.3 eV and 1.3 at 7.3 eV."]}, "run_times": {"this_property": ["HSE06 single point with band energies (66 atoms, 12 k-points, bands at 6 k-points): 39 s on 32 vCPUs (Intel Xeon).", "r²SCAN+rVV10 single point with independent-particle optics (66 atoms, 32 k-points, 274 bands, k·p interpolation between the k-points): 40 s on 16 vCPUs (AMD EPYC).", "r²SCAN+rVV10 single point with independent-particle optics (66 atoms, 32 k-points, 1 k-point for the optics, 100 empty bands): 26 s on 16 vCPUs (AMD EPYC).", "Together these used 38 vCPU-minutes."]}}